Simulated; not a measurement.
{"formula": "LiZrRhGe", "space_group": "F-43m", "property": "refractive index and optical absorption", "method": {"name": "r²SCAN by independent particles, moved to HSE06's gap, without excitons, local fields, phonons or spin–orbit coupling", "program": "dft", "known_error": "In our tests on 54 crystals with direct gaps over 1.2 eV, it missed the refractive index measured below the gap by 3% on average, while Abbe numbers were about a quarter too high, and absorption near the edge was often only half the measured."}, "notes": ["The onsets share the error of HSE06's gap. In our tests on 13 compounds of Ru, Rh or Os without moments, to which it gave under 2.3 eV, HSE06's gap was always wider than the measured one, by 0.35 eV on average.", "The remaining notes are on the crystal's structure and ground state.", "In an intermetallic compound, boride, carbide or silicide of a transition metal, the gap in r²SCAN can be too wide as well as too narrow."], "caution": "Some of these results are doubtful; see the notes after them.", "structure": {"cell": {"a": 6.223}, "sites": [["Li", "4a", 0, 0, 0], ["Zr", "4c", 0.25, 0.25, 0.25], ["Rh", "4b", 0.5, 0.5, 0.5], ["Ge", "4d", 0.75, 0.75, 0.75]], "relaxed_in": "r²SCAN", "starting_structure": "a calculated one from the Open Quantum Materials Database"}, "values": {"refractive_index_at_long_wavelengths": 3.91, "electronic_permittivity": 15.3, "refractive_index_at_589_nm": 4.7, "abbe_number": null, "onset_of_direct_absorption_at_1_per_μm_eV": 2.58, "onset_above_band_gap_eV": 0.5, "onset_of_direct_absorption_at_10_per_μm_eV": 2.65, "direct_absorption_at_589_nm_per_μm": 0, "efficiency_of_an_ideal_solar_cell_0.5_μm_thick_by_direct_absorption_percent": 8.5}, "ground_state": {"method": "r²SCAN", "program": "dft", "energy_above_hull_meV_per_atom": 0, "magnetic_order": "none"}, "notes_on_the_results": {"notes": ["Every transition is moved up by 0.42 eV, which makes the least direct gap 2.58 eV, as in HSE06. The band gap in HSE06 is 2.08 eV, and without phonons nothing is absorbed between the two.", "The transition across r²SCAN's least direct gap, at W, is weak: its Kane energy 2|p|²/m is 0.79 eV, as a mean over polarisations. The first transition at that point whose mean Kane energy is 1 eV or more lies 0.82 eV higher. But absorption is strong just above that gap, so the transition across the least direct gap doesn't describe the edge.", "Up to 10 eV, the mean ε₂, smoothed by 0.1 eV, has peaks of 29 at 2.9 eV, 36 at 3.4 eV, 22 at 4.8 eV and 5.8 at 8.3 eV.", "The index rises by 1.3190 from 656 to 486 nm, for an Abbe number of 2.8, which doesn't count, since the crystal absorbs at or near those wavelengths.", "Sunlight (AM1.5G) offers 12.9 mA/cm² above the band gap of 2.08 eV, of which a film 500 nm thick on a mirror, with no reflection at its front, absorbs 5.3 by direct transitions. With only the radiative loss of a perfect absorber with that gap, a film's efficiency would be 8.5%. With so indirect a gap a real film also absorbs with a phonon's help, as silicon does, and could be far more efficient."]}, "run_times": {"this_property": ["HSE06 single point with band energies (4 atoms, 5×5×5 k-mesh, bands at 5 k-points): 11 s on 16 vCPUs (Intel Xeon).", "r²SCAN single point with independent-particle optics (4 atoms, 7×7×7 k-mesh, 47 bands, k·p interpolation between the k-points): 11 s on 4 vCPUs (AMD EPYC).", "r²SCAN single point with independent-particle optics (4 atoms, 7×7×7 k-mesh, 1 k-point for the optics, 17 empty bands): 4 s on 4 vCPUs (AMD EPYC).", "Together these used 3.9 vCPU-minutes."]}}